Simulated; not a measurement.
{"formula": "NaFeCmWO6", "space_group": "P2_1", "property": "Bader charges", "method": {"name": "r²SCAN+U (U = 2.5 eV on Fe and 3 eV on W), with Bader's analysis of the density", "program": "our DFT code", "known_error": "In our tests on over 100 crystals, our DFT code's and VASP's mean charges of an element differed by 0.01 e in the median, and by about 0.3 e at most, in perchlorates, where our DFT code's match a calculation with all the electrons."}, "notes": ["Sites are numbered by element in the order of the structure's list, and are given only where an element's atoms differ by 0.05 e or more.", "A Bader charge is not an oxidation state: in a salt it's usually smaller, and in an alloy it also counts how the atoms share the space.", "Our own script averages the atoms' charges, and gives any maximum of the density on a bond between two like atoms of a non-metal or metalloid to those atoms.", "The values leave out spin–orbit coupling.", "The remaining notes are on the crystal's structure and ground state.", "Nearly all the compounds of Cm from which the hull is built are copies of like elements' compounds, so a missing competing phase is likelier than usual.", "In our tests on oxides, the gap in r²SCAN with a U missed measured ones by 0.5 eV on average, and was about as often too wide as too narrow.", "r²SCAN+U can choose the wrong magnetic order, or give one to a crystal that really has none."], "caution": "The crystal's structure or ground state is in some doubt; see the notes after the results.", "values": {"mean_charges_e": {"Na": 0.89, "Fe": 1.52, "Cm": 2.14, "W": 3.15, "O": -1.28}, "charges_of_unlike_sites_e": {"O1": -1.26, "O2": -1.26, "O3": -1.34, "O4": -1.21, "O5": -1.3, "O6": -1.33}, "mean_basin_volumes_Å3": {"Na": 8.2, "Fe": 9.4, "Cm": 16.0, "W": 8.7, "O": 13.0}}, "structure": {"cell": {"a": 5.455, "b": 5.533, "c": 7.96, "beta": 90.38}, "sites": [["Na", "2a", 0.2508, 0, 0.4991], ["Fe", "2a", 0.2508, 0.5377, 0.2559], ["Cm", "2a", 0.262, 0.0804, 0.0004], ["W", "2a", 0.2393, 0.5298, 0.7336], ["O", "2a", 0.0465, 0.2147, 0.2797], ["O", "2a", 0.0765, 0.2341, 0.7124], ["O", "2a", 0.1561, 0.5, 0.9889], ["O", "2a", 0.3293, 0.5633, 0.5157], ["O", "2a", 0.4441, 0.7974, 0.8102], ["O", "2a", 0.4702, 0.8245, 0.1954]], "relaxed_in": "r²SCAN+U (U = 2.5 eV on Fe and 3 eV on W)", "starting_structure": "a guess, made by putting other elements into another crystal's structure, with its cell estimated from like compounds, by learned potentials and a fit to DFT's volumes"}, "ground_state": {"method": "r²SCAN+U", "program": "our DFT code", "energy_above_hull_meV_per_atom": 0, "magnetic_order": "antiferromagnetic"}, "notes_on_the_results": {"notes": ["The remaining notes are on the crystal's structure and ground state.", "The lowest calculated mixture of competing phases rests on the fitted energy of Fe, with which that metal's compounds are usually off by 0.1 eV for each of its atoms, and seldom by over 0.3. Alloys and other metal-rich compounds of Fe are left out in r²SCAN+U, and one of them might lower the mixture."]}, "run_times": {"this_property": ["Our DFT code, r²SCAN+U single point with Bader charges (40 atoms, 80 k-points, spin-polarised): 5.5 min on 16 vCPUs (Intel Xeon)."]}}